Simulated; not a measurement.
{"step": "CpH* → (Cp)* + H*", "abbreviations": {"CpH": "cyclopentadiene, C5H6", "Cp": "cyclopentadienyl, C5H5"}, "face": "Cu(111)", "about": "Part of a network of reactions for the thermal atomic layer deposition of Cu on itself. The slab was cut from the crystal at rev-vdW-DF2's lattice (a = 3.608 Å), and is 6.2 Å thick, with its lowest 50% of atoms held. In rev-vdW-DF2's tests of this slab with Cl, CO and an adatom, a finer k-mesh than the energies' moved an energy of adsorption by up to 0.02 eV (1.4%), a wider cell (where the site was the same) by 0.03 eV (2.2%), and more held layers by 0.04 eV (3.0%), where the percentages are of those energies' mean size.", "method": "Plane-wave PAW DFT in our DFT code. rev-vdW-DF2 made the structures and vibrations, from starts that learned potentials proposed, and r²SCAN+rVV10, optB88-vdW and RPBE are single points on those structures. optB88-vdW is close kin to rev-vdW-DF2, so their agreement shows little, and RPBE has no dispersion, so it binds large fragments too weakly. A star marks what is adsorbed. Each fragment is alone in its cell on a clean face, where a film that grows is crowded and rough. Energies are electronic, with no zero-point energy unless they say so. The slab is Cu64, with its lowest 32 atoms held, in a cell of 0.90 nm² by 22.5 Å, with a dipole correction. Its k-mesh is 2×2 shifted for structures and 4×4 shifted for energies, which are extrapolated from a Gaussian smearing of 0.2 eV. Each energy had a search for lower electronic states. rev-vdW-DF2's also tested for a magnet, and the other methods have spin only where it found one. Wavenumbers are with the slab held still, so by the reduced mass the stretch of a bond to one of its atoms is too low, by up to about half where that atom is much the lighter. Reactants and products are each at their lowest found, and apart, from runs that aren't among those timed here. Free molecules and solids were relaxed in rev-vdW-DF2 too, in cells and meshes of their own, and each method has one cutoff for them and the slab. Atoms count as bonded within 1.22 times the sum of their covalent radii plus 0.1 Å, and hollows of different stacking aren't told apart.", "search": "The learned potential PET-MAD began 18 scans and 40 guesses with the bonds half made, and refined the lowest, which it also tried at 24 other places. Another learned potential climbed from 32 copies of the lowest tops. DFT tried 2 of the lowest paths, and a lower one may exist. Moves between sites and conformers are taken to be faster than the step. One calculator jumped between all these structures, which is the likely cause of any warning on its trajectory's energy.", "known_errors": ["Against 15 barriers of small molecules on Ru, Rh, Ir and NiAl, derived from measurements (three are those of functionals that match molecular beams, one of them RPBE), the mean absolute error was 0.41 eV (46% of the mean size) in rev-vdW-DF2, 0.50 (55%) in r²SCAN+rVV10, 0.35 (39%) in optB88-vdW and 0.16 (18%) in RPBE. On average rev-vdW-DF2 put the 7 from the gas 0.56 eV (77%) too low, the 5 splittings on the surface 0.29 eV (31%) too low and the 3 recombinations 0.28 eV (22%) too high. In rev-vdW-DF2, 29 differences between them of over 0.2 eV (0.87 on average) were 58% off, and 86% had the right sign. So rev-vdW-DF2 missed our pass mark (0.2 eV and 25%, with differences under 50% off and 85% right in sign). RPBE met it. Trends between faces are barely tested. No measured case had a halogen, a precursor or a large ligand, or was on Mo or a silicide.", "A random 162 steps were searched again on PET-MAD alone, about three times as hard and from another seed. In rev-vdW-DF2 its top was over 0.1 eV lower (about 14% of a typical barrier) in 24, and that much higher in 11. Only 10 of the lower ones were converged saddles that lead to the products, and those were at most 0.5 eV lower.", "As a test of the program alone, VASP made r²SCAN+rVV10 single points on the same structures for 1099 steps of smaller fragments without spin. Its barriers differed from our DFT code's by a mean 0.004 eV (0.6% of their mean size), and by at most 0.03."], "outcome": "The top is a saddle that was converged on DFT's forces, with a negative curvature along its mode. DFT relaxations from its two sides gave the structures before and after it. Those could stop at 0.05 eV/Å, so either may be a shelf and no true minimum.", "top_above_the_reactants_eV": {"rev-vdW-DF2": 0.63, "r²SCAN+rVV10": 0.57, "optB88-vdW": 0.71, "RPBE": 0.76, "range": "0.19 eV, 28% of their mean size (0.14 eV without RPBE)"}, "top_above_the_free_molecule_eV": {"rev-vdW-DF2": 0.02, "r²SCAN+rVV10": -0.41, "optB88-vdW": 0.12, "RPBE": 1.4, "range": "1.81 eV, 371% of their mean size (0.53 eV without RPBE)", "signs": "differ"}, "reaction_energy_eV": {"rev-vdW-DF2": -0.39, "r²SCAN+rVV10": -0.57, "optB88-vdW": -0.33, "RPBE": -0.25, "range": "0.32 eV, 83% of their mean size (0.24 eV without RPBE)", "signs": "agree"}, "rates": {"about": "By transition-state theory, at kT/h over the highest in free energy of the top and the two sides, with no tunnelling, diffusion or count of equivalent paths. Where two fragments meet, a constant is per site, and is to be multiplied by both coverages. The adsorbate's atoms vibrate harmonically on a rigid slab, with imaginary modes and those under 50 cm⁻¹ raised to that, which understates the entropy of what is loosely bound.", "°C": [200, 300, 400], "forward": {"rev-vdW-DF2_zero_point_change_to_the_top_eV": -0.18, "rev-vdW-DF2_prefactor_over_the_top_at_300_°C_per_s": "7.3e+12", "log10_rate_constant_per_s": {"rev-vdW-DF2": [7.9, 8.8, 9.5], "r²SCAN+rVV10": [8.6, 9.4, 10.0], "optB88-vdW": [7.1, 8.1, 8.9], "RPBE": [6.6, 7.7, 8.6], "range": [2.0, 1.7, 1.4], "range_without_RPBE": [1.5, 1.3, 1.1]}}, "backward": {"rev-vdW-DF2_zero_point_change_to_the_top_eV": -0.05, "rev-vdW-DF2_prefactor_over_the_top_at_300_°C_per_s": "8.4e+12", "log10_rate_constant_per_s": {"rev-vdW-DF2": [2.5, 4.4, 5.7], "r²SCAN+rVV10": [1.2, 3.3, 4.8], "optB88-vdW": [2.2, 4.1, 5.5], "RPBE": [2.6, 4.4, 5.7], "range": [1.4, 1.1, 0.9], "range_without_RPBE": [1.3, 1.1, 0.9]}}, "from_the_gas": {"about": "Of an ideal gas that is trapped at every collision, and then either leaves or takes this step, on 15 sites a nm².", "collisions_per_site_and_s_at_10_Pa": [9900.0, 9000.0, 8300.0], "log10_chance_per_collision": {"rev-vdW-DF2": [-2.8, -2.9, -2.9], "r²SCAN+rVV10": [0.0, 0.0, -0.1], "optB88-vdW": [-3.8, -3.7, -3.6], "RPBE": [-17.4, -14.9, -13.1], "range": [17.4, 14.9, 13.0], "range_without_RPBE": [3.8, 3.7, 3.5]}}}, "in_rev-vdW-DF2": {"apart": {"CpH*": "C to 1 Cu (×4)", "(Cp)*": "C to 1 Cu (×3)", "H*": "H to 3 Cu"}, "along_the_path": {"before": {"eV_against_the_top_on_the_structures_mesh": -0.62, "parting_C7–H8_Å": 1.1, "bonded": "C to 1 Cu (×4)"}, "top": {"eV_against_the_top_on_the_structures_mesh": 0.0, "parting_C7–H8_Å": 1.5, "bonded": "C to 1 Cu (×2); H to 1 Cu"}, "after": {"eV_against_the_top_on_the_structures_mesh": -0.91, "parting_C7–H8_Å": 3.13, "bonded": "C to 1 Cu (×3); H to 3 Cu"}}, "at_the_top": {"bonds_to_the_slab_Å": {"C1–Cu(s)": [2.21], "C5–Cu(s)": [2.31], "H8–Cu(s)": [1.69]}, "own_bonds_Å": {"C1–C3": 1.45, "C3–C5": 1.4, "C5–C7": 1.47, "C1–C10": 1.42, "C7–C10": 1.47}, "bader_charge_e": -0.26, "bader_charges_e": {"C1": -0.12, "C3": -0.09, "C5": -0.11, "C7": -0.09, "C10": -0.1}, "work_function_eV": {"clean": 5.02, "with_it": 4.05}, "d_band_centre_of_the_bonded_atoms_when_clean_eV": -2.44, "largest_move_of_a_slab_atom_Å": 0.13, "wavenumbers_cm-1": "1123i 64 72 82 134 187 235 529 560 652 688 743 769 789 803 844 941 951 966 1018 1035 1058 1216 1258 1315 1342 1361 1408 3040 3097 3104 3115 3124", "structure_Å": "C1 0.00 0.00 2.25; H2 -0.88 -0.59 2.49; C3 1.36 -0.50 2.29; H4 1.63 -1.54 2.45; C5 2.24 0.59 2.32; H6 3.31 0.54 2.55; C7 1.46 1.83 2.31; H8 1.98 2.70 1.20; H9 1.73 2.66 2.97; C10 0.06 1.42 2.24; H11 -0.79 2.08 2.44; Cu(s) -0.43 -0.02 0.08; Cu(s) 2.21 -0.09 0.10; Cu(s) 0.83 2.26 0.04"}}, "notes": ["In RPBE the reactant lies above the free molecule at this structure, so that method's rates here mean little.", "No barrier was sought between the gas and its adsorbed state."], "run_times": ["a search for a fragment's poses with the learned potential PET-MAD (75 atoms): 371 s on 16 vCPUs (AMD EPYC).", "a search for a step's saddles with the learned potential PET-MAD (75 atoms): 531 s on 16 vCPUs (AMD EPYC).", "rev-vdW-DF2 search for a saddle and its ends in our DFT code, with the learned potential PET-MAD choosing the steps (75 atoms): 864 s on 16 vCPUs (Intel Xeon).", "rev-vdW-DF2 relaxation of a slab in our DFT code (64 atoms): 33 s on 16 vCPUs (AMD EPYC).", "rev-vdW-DF2 single point on a slab in our DFT code, with a search for lower electronic states, 3 runs (64 to 75 atoms): 61 to 339 s each on 16 vCPUs (AMD EPYC, Intel Xeon).", "r²SCAN+rVV10 single point on a slab in our DFT code, with a search for lower electronic states, 2 runs (64 to 75 atoms): 156 to 262 s each on 16 vCPUs (AMD EPYC).", "optB88-vdW single point on a slab in our DFT code, with a search for lower electronic states, 2 runs (64 to 75 atoms): 51 to 87 s each on 16 vCPUs (AMD EPYC).", "RPBE single point on a slab in our DFT code, with a search for lower electronic states, 2 runs (64 to 75 atoms): 42 to 109 s each on 16 vCPUs (AMD EPYC).", "searches for saddles and their ends with a learned potential, and not DFT (75 atoms): 15 s on one shared H100.", "rev-vdW-DF2 force constants of an adsorbate by finite differences in our DFT code, 2 runs (75 atoms): 412 to 678 s each on 16 vCPUs (AMD EPYC, Intel Xeon)."]}